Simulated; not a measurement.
{"formula": "Sr2SiS4", "space_group": "P2_1/m", "property": "elastic stiffness", "method": {"name": "r²SCAN, from the stresses under strains of about 1% with the atoms relaxed, at 0 K", "program": "dft", "known_error": "In our tests of r²SCAN on semiconductors and insulators without moments, the bulk modulus was typically 6% from the measured one (167 crystals), and the shear modulus 4%, mostly too high (57)."}, "notes": ["The constants are the independent ones, in Voigt's notation, with x along a and y in the plane of a and b.", "The first three moduli are a polycrystal's, as Hill's means of Reuss's and Voigt's bounds, and they give the sound speeds and the Debye temperature. The hydrostatic bulk modulus is a single crystal's, in the limit of zero pressure. The minimum conductivity is Cahill's estimate of what vibrations alone would carry in the same solid fully disordered, at high temperature, and isn't the crystal's.", "An elastically stable crystal can still have unstable vibrations.", "The remaining notes are on the crystal's structure and ground state.", "The gap in r²SCAN is typically 20 to 30% too narrow, by our tests."], "caution": "The crystal's structure or ground state is in some doubt; see the notes after the results.", "structure": {"cell": {"a": 6.605, "b": 6.658, "c": 8.256, "beta": 108.23}, "sites": [["Sr", "2e", 0.2163, 0.25, 0.0485], ["Sr", "2e", 0.2749, 0.25, 0.5706], ["Si", "2e", 0.7787, 0.25, 0.2031], ["S", "2e", 0.583, 0.25, 0.3647], ["S", "2e", 0.6129, 0.25, 0.938], ["S", "4f", 0.0103, 0.5016, 0.7373]], "relaxed_in": "r²SCAN", "starting_structure": "a calculated one from the Materials Project"}, "values": {"bulk_modulus_GPa": 38.2, "shear_modulus_GPa": 18.4, "young_modulus_GPa": 47.6, "poisson_ratio": 0.29, "elastically_stable": true, "elastic_constants_GPa": {"C11": 70.4, "C12": 19.8, "C13": 30.9, "C22": 64.7, "C23": 20.1, "C33": 71.9, "C44": 18.7, "C55": 27.9, "C66": 10.4, "C15": -16.1, "C25": 1.3, "C35": 1.4, "C46": -3.8}, "density_g_per_cm3": 3.19, "hydrostatic_bulk_modulus_GPa": 37.6, "bulk_modulus_bounds_GPa": [37.6, 38.7], "shear_modulus_bounds_GPa": [16.4, 20.5], "universal_anisotropy_index": 1.3, "bulk_over_shear_modulus": 2.07, "young_moduli_along_x_y_z_GPa": [44.8, 56.1, 53.9], "linear_compressibilities_along_x_y_z_per_TPa": [9.28, 10.4, 6.93], "longitudinal_sound_speed_km_per_s": 4.43, "transverse_sound_speed_km_per_s": 2.4, "mean_sound_speed_km_per_s": 2.68, "debye_temperature_K": 274, "minimum_lattice_thermal_conductivity_W_per_m_K": 0.61}, "measured": ["Measured: density 3.18 g/cm³ (monoclinic, direct density measurement)."], "ground_state": {"method": "r²SCAN", "program": "dft", "energy_above_hull_meV_per_atom": 0, "magnetic_order": "none"}, "notes_on_the_results": {"notes": ["The remaining notes are on the crystal's structure and ground state.", "Learned potentials relaxed some other structures of this formula and put them higher, and DFT didn't calculate them, so one may still be lower."]}, "run_times": {"this_property": ["r²SCAN relaxation in a fixed cell for the elastic constants, 9 runs (14 atoms, 60 k-points): from 22 s (6 steps) to 45 s (8 steps) on 16 vCPUs, summing to 5.0 min."]}}